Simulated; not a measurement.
{"formula": "La2Pd4ZnSb3", "space_group": "P-4m2", "property": "electric field gradients and quadrupole couplings", "method": {"name": "r²SCAN", "program": "our DFT code", "known_error": "In our tests on 74 crystals, 83 quadrupole couplings of various elements lay typically 10% from the measured ones, and within 25% four times in five, though small ones can be far off."}, "notes": ["The gradients are for atoms at rest. Vzz is the tensor's principal value of largest size. A coupling is the size of eQVzz/h, for the isotope's tabulated quadrupole moment Q (Stone, IAEA, INDC(NDS)-0833, 2021). A site's number counts its element's sites in the structure's order.", "Spin–orbit coupling is left out, which can move the gradients at and beside Sb. In our tests it moved some heavy elements' by next to nothing, and Bi's in Bi₂Se₃ by over half."], "caution": "Some of these results are doubtful; see the notes after them.", "structure": {"cell": {"a": 4.535, "c": 10.639}, "sites": [["La", "2g", 0, 0.5, 0.2453], ["Pd", "1a", 0, 0, 0], ["Pd", "1b", 0.5, 0.5, 0], ["Pd", "2g", 0, 0.5, 0.6204], ["Zn", "1c", 0.5, 0.5, 0.5], ["Sb", "1d", 0, 0, 0.5], ["Sb", "2g", 0, 0.5, 0.8649]], "relaxed_in": "r²SCAN", "starting_structure": "a calculated one from the Alexandria database"}, "values": {"sites": {"La": {"Vzz_1e21_V_per_m2": -2.75, "asymmetry": 0.9, "isotope": "139La", "quadrupole_coupling_size_MHz": 13.7, "highest_NQR_line_MHz": 2.68}, "Pd1": {"Vzz_1e21_V_per_m2": null}, "Pd2": {"Vzz_1e21_V_per_m2": -0.25, "asymmetry": 0.0, "isotope": "105Pd", "quadrupole_coupling_size_MHz": 3.97, "highest_NQR_line_MHz": 1.19}, "Pd3": {"Vzz_1e21_V_per_m2": 4.75, "asymmetry": 0.13, "isotope": "105Pd", "quadrupole_coupling_size_MHz": 75.8, "highest_NQR_line_MHz": 22.7}, "Zn": {"Vzz_1e21_V_per_m2": null}, "Sb1": {"Vzz_1e21_V_per_m2": -9.62, "asymmetry": 0.0, "Vzz_axis": "along c", "isotope": "121Sb", "quadrupole_coupling_size_MHz": 126, "highest_NQR_line_MHz": 37.9}, "Sb2": {"Vzz_1e21_V_per_m2": 5.33, "asymmetry": 0.88, "Vzz_axis": "along c (towards a neighbouring Pd)", "isotope": "121Sb", "quadrupole_coupling_size_MHz": 70.0, "highest_NQR_line_MHz": 18.9}}}, "ground_state": {"method": "r²SCAN", "program": "our DFT code", "energy_above_hull_meV_per_atom": 28, "magnetic_order": "none"}, "notes_on_the_results": {"notes": ["In 10²¹ V/m², Vzz comes out as +0.2 (asymmetry 0.00) at Pd1 and under 0.005 in size at Zn. That isn't given as a value, since it changes much with the k-points.", "By Löwdin's projections, Sb1's p orbital along the axis of Vzz holds 1.26 electrons, and the two across it 1.25 each on average; Sb2's p orbital along the axis of Vzz holds 1.17 electrons, and the two across it 1.23 each on average. These counts move charge from anions to cations, so they compare only between sites with like neighbours, and to about 0.03 electron. In our tests an imbalance of under 0.2 electron followed the gradient poorly.", "The gradient at Pd2 and Pd3 is what is left of large parts that cancel. In our repeats of gradients over 0.3 × 10²¹ V/m² that passed our other checks, our DFT code's and VASP's sizes differed by over a quarter at 3 of 36 sites of Pd and 12 of 55 of Pt.", "At La, Pd2 and Pd3, a coarser mesh of k-points may change the gradient by up to a quarter, or by 0.04 × 10²¹ V/m² where it is small.", "Where the asymmetry is near 1, Vzz's sign and axis say little."]}, "run_times": {"this_property": ["Our DFT code, r²SCAN single point with electric field gradients (10 atoms, 1,800 k-points): 33 s on 16 vCPUs (AMD EPYC).", "Our DFT code, r²SCAN single point with electric field gradients (10 atoms, 800 k-points): 64 s on 4 vCPUs (AMD EPYC).", "Our DFT code, r²SCAN single point (10 atoms, 384 k-points): 50 s on 4 vCPUs (AMD EPYC).", "Together these used 16 vCPU-minutes."]}}